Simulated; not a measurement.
{"material": "amorphous Si₅₆B₂₉Al₁₅ oxynitride with 30% N", "nominal_atomic_percent": {"Al": 5.89, "B": 11.38, "N": 18.23, "O": 42.53, "Si": 21.98}, "how_its_cells_were_made": "The learned potential PET-MAD-S 1.6 cooled 6 melts of about 102 atoms (starting temperature 3900 to 4500 K) at 110 to 120 K/ps, with its pressure corrected to DFT's, to 45% of their starting temperature, and then to 300 K in a few ps. VASP, in r²SCAN+rVV10 without spin, then relaxed each glass's atoms and volume at 0 K. Springs kept the hot anions from pairing. So fast a quench leaves more disorder than a real glass has, and the composition may really crystallise or unmix.", "caution": "Some of these results are doubtful; see the notes after them.", "cell": "Number 6 of 6. One cell's values scatter about the glass's.", "atoms_in_the_cell": {"Al": 6, "B": 11, "N": 19, "O": 43, "Si": 23}, "structure": {"method": "A learned potential's quench, last relaxed in r²SCAN+rVV10 by our DFT code.", "cubic_cell_side_angstrom": 10.729, "positions_angstrom": {"Al": [[3.09, 2.45, 0.31], [9.18, 4.58, 4.77], [0.73, 8.13, 8.23], [10.11, 0.29, 1.7], [3.56, 2.33, 7.86], [9.94, 0.34, 6.76]], "B": [[6.9, 5.52, 5.67], [6.69, 9.05, 7.7], [5.68, 5.27, 2.75], [8.45, 7.02, 4.05], [0.72, 7.94, 5.23], [5.77, 2.38, 1.27], [10.61, 3.3, 1.22], [6.4, 7.97, 9.7], [5.88, 5.59, 9.01], [5.28, 8.95, 0.91], [6.06, 7.37, 1.55]], "N": [[6.42, 8.23, 0.47], [6.56, 4.26, 9.07], [2.92, 3.74, 1.55], [0.23, 4.38, 5.4], [5.51, 5.99, 5.76], [4.95, 4.45, 3.41], [3.12, 9.94, 2.91], [4.8, 3.47, 7.05], [2.33, 7.54, 9.05], [4.9, 8.06, 2.12], [8.49, 4.14, 3.09], [0.42, 9.03, 4.29], [4.57, 5.79, 8.38], [8.02, 5.99, 4.94], [4.55, 10.1, 0.46], [4.99, 9.08, 4.99], [6.54, 6.05, 2.02], [7.01, 2.99, 1.03], [2.12, 2.47, 6.67]], "O": [[10.17, 2.02, 6.43], [6.68, 0.67, 9.87], [2.45, 0.89, 0.6], [7.24, 8.89, 8.92], [9.0, 6.7, 2.77], [6.1, 0.95, 4.99], [3.96, 0.74, 6.19], [8.47, 8.28, 4.46], [0.38, 3.85, 8.1], [0.19, 9.92, 8.04], [4.87, 2.12, 0.21], [8.97, 0.45, 8.4], [9.71, 2.25, 1.58], [4.18, 0.98, 8.82], [0.84, 0.38, 2.55], [1.29, 6.85, 4.59], [7.81, 1.49, 3.15], [6.6, 7.99, 6.84], [3.18, 2.44, 4.12], [5.36, 1.91, 2.48], [8.54, 4.95, 0.48], [7.09, 2.02, 7.58], [4.99, 8.29, 9.24], [0.27, 4.27, 2.09], [2.84, 5.21, 6.09], [0.44, 3.37, 0.0], [2.59, 3.0, 9.39], [2.28, 4.93, 3.51], [3.87, 7.81, 6.89], [0.06, 7.8, 9.87], [10.02, 10.54, 0.05], [7.29, 4.3, 6.33], [1.72, 0.4, 5.0], [6.66, 6.56, 9.51], [1.98, 8.94, 0.67], [9.12, 10.09, 2.73], [9.12, 10.45, 5.44], [6.12, 10.25, 7.24], [1.68, 6.29, 0.93], [0.57, 1.39, 9.09], [5.96, 10.22, 2.88], [0.44, 7.83, 6.54], [8.53, 2.63, 9.69]], "Si": [[5.3, 10.57, 5.88], [9.48, 9.52, 4.18], [4.35, 5.1, 6.78], [6.43, 3.49, 7.5], [7.75, 1.42, 8.91], [4.67, 9.24, 3.31], [3.51, 3.7, 3.17], [0.95, 2.93, 9.27], [8.21, 2.75, 2.27], [2.94, 10.18, 1.16], [7.62, 3.85, 10.34], [10.37, 0.1, 9.29], [2.75, 1.55, 5.42], [1.52, 7.6, 10.56], [1.56, 10.19, 3.67], [1.75, 4.96, 1.82], [5.07, 0.58, 10.07], [1.61, 5.35, 5.05], [6.32, 0.94, 3.42], [8.21, 5.48, 2.03], [0.56, 3.16, 6.6], [5.24, 7.69, 6.01], [3.9, 7.39, 8.49]]}}, "density": {"method": "The volume that VASP's r²SCAN+rVV10 gave after the learned potential's quench.", "known_error": "It was 4% from the measured density (root mean square) in 45 oxide glasses and dense films.", "g_per_cm3": 2.53}, "thermal_conductivity": {"method": "Calculated by the harmonic theory of Allen and Feldman, in r²SCAN+rVV10 without spin, by our plane-wave PAW DFT code. That relaxed the cell's atoms again at its volume, to 0.003 eV/Å, and found its force constants by perturbation theory, at 500 eV and Γ. They were interpolated to 4×4×4 wavevectors, with the long-ranged forces of the Born charges. A mode's diffusivity sums its couplings to the others by the heat flux, and we gave that sum's delta function a Gaussian's standard deviation of 1.7 meV, which is four spacings of the lower half of the modes. The modes have Bose–Einstein statistics, and the structure is frozen at every temperature. Anharmonicity, the long free paths of sound waves, any electrons' heat and a film's interfaces are left out.", "known_error": "It usually reads low, and it failed its check on films. For about 55 bulk oxide glasses at room temperature, it gave a median 0.8 of the measured value, and 0.65 to 1.1 for eight in ten. About a quarter of those were measured as diffusivities, which we multiplied by our own heat capacities. For 19 oxide and nitride films the median was 0.8 too, but that range was 0.5 to 1.6, and it predicted the changes between one laboratory's films no better than assuming none. In–Zn and In–Ga–Zn oxides read 0.45 to 0.75, and no oxide of Hf or Zr could be checked. Other temperatures are nearly unchecked, and the cold values can be much lower still, as Si₃N₄'s was at 100 K.", "at_300_k_w_per_m_k": 0.986, "along_x_y_and_z_at_300_k_w_per_m_k": [0.778, 1.01, 1.17], "by_temperature_w_per_m_k": {"100 K": 0.432, "150 K": 0.637, "200 K": 0.788, "250 K": 0.9, "300 K": 0.986, "400 K": 1.1, "500 K": 1.18, "600 K": 1.22}}, "dielectric_response": {"method": "Perturbation theory in r²SCAN+rVV10 by our DFT code, on a shifted 2×2×2 mesh, with the ions' part from the harmonic modes at Γ. One soft mode can dominate that part in a cell.", "known_error": "These weren't themselves checked against measurements. In 356 oxide cells both constants were a median 2% above those of a method in VASP, whose static constant erred by about 25% against measured oxides. That one was 1.6 to 1.8 times too high for five of nine films with much La or Zr, and only 0.4 to 0.6 of the four highest measured constants, those of Nb₂O₅, SrTa₂O₆, LaLuO₃ and a bismuth borate.", "electronic_dielectric_constant": 2.77, "static_dielectric_constant": 5.75, "mean_born_charges_e": {"Al": 2.81, "B": 2.03, "N": -2.01, "O": -1.74, "Si": 3.21}}, "notes_on_the_results": {"caution": ["In this cell, as last relaxed in r²SCAN+rVV10 by our DFT code, boron has only two neighbours within 2 Å at 1 of 11 sites. The learned potential's fast quench often leaves such atoms, which a real glass needn't have. In r²SCAN+rVV10, cells with them typically have a harmonic mode at 1,800 to 2,100 cm⁻¹, which cells without them lack."]}, "run_times": ["r²SCAN+rVV10 relaxation, perturbation theory with a field and Allen–Feldman sums in our DFT code (102 atoms): 413 s on 16 vCPUs (AMD EPYC)."]}